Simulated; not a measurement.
{"series": "Adatoms on Mo(110) with W in a quarter of its top layer", "what_changes": "the adatom", "about": "These values are gathered from the members' own records, and the series may have further members that aren't given here. A pair of members is compared in the methods that have both. The methods disagree on it if two put it in opposite orders, each by more than any stated margin, and it's otherwise too close to tell if one is within that margin. Signs are counted likewise. A percentage is null where the mean size is within the margin. Agreement between methods doesn't show that they're right.", "quantities": [{"quantity": "barrier for hopping, in the easiest direction, in eV", "methods_and_checks": ["Plane-wave PAW in the DFT code. Sites and paths were searched on a learned potential that was corrected to each member's first method, and were converged in every semilocal one, while any hybrid's values are single points. A barrier for hopping is the highest saddle on the lowest route that was found from the adatom's lowest site to a copy of it, less that site's energy. On flat faces, mostly of metals, r²SCAN+rVV10's barriers have a median error of 26% against 87 measurements, which misses our mark of 20%. No strained, capped, alloyed or partly covered metal was among them."], "members": [{"member": "Co", "note": "Its own record lists a doubt.", "r²SCAN+rVV10": 0.513, "PBEsol": 0.646, "RPBE": 0.558}, {"member": "Cu", "r²SCAN+rVV10": 0.35, "PBEsol": 0.336, "RPBE": 0.274}, {"member": "Mo", "r²SCAN+rVV10": 0.661, "PBEsol": 0.67, "RPBE": 0.628}, {"member": "Ru", "r²SCAN+rVV10": 0.895, "PBEsol": 0.888, "RPBE": 0.837}, {"member": "W", "r²SCAN+rVV10": 0.79, "PBEsol": 0.794, "RPBE": 0.752}], "agreement": {"margin": 0.02, "all methods": {"on_each_member's_sign": {"agree": 5, "disagree": 0}, "on_each_pair's_order": {"agree": 10, "disagree": 0}}, "PBEsol against r²SCAN+rVV10": {"on_each_member's_sign": {"agree": 5, "disagree": 0}, "on_each_pair's_order": {"agree": 10, "disagree": 0}, "mean_difference": 0.025, "mean_absolute_difference_as_percent_of_the_mean_size": 5.2, "mean_absolute_difference_in_changes_between_members_as_percent_of_their_mean_size": 22.7}, "RPBE against r²SCAN+rVV10": {"on_each_member's_sign": {"agree": 5, "disagree": 0}, "on_each_pair's_order": {"agree": 10, "disagree": 0}, "mean_difference": -0.032, "mean_absolute_difference_as_percent_of_the_mean_size": 7.8, "mean_absolute_difference_in_changes_between_members_as_percent_of_their_mean_size": 19.5}}}, {"quantity": "adsorption energy, in eV", "methods_and_checks": ["Plane-wave PAW in the DFT code. Sites and paths were searched on a learned potential that was corrected to each member's first method, and were converged in every semilocal one, while any hybrid's values are single points. An adsorption energy is from the clean slab and the free atom, and is negative where the atom binds. Against 26 measured adsorption energies of metal atoms, nearly all on metals, r²SCAN+rVV10's median error is 26% (0.53 eV; always guessing the measured median gives 15%), and it binds too strongly in 21. That misses our mark of 10%."], "members": [{"member": "Co", "note": "Its own record lists a doubt.", "r²SCAN+rVV10": -4.349, "PBEsol": -5.34, "RPBE": -4.059}, {"member": "Cu", "r²SCAN+rVV10": -3.823, "PBEsol": -3.785, "RPBE": -2.99}, {"member": "Mo", "r²SCAN+rVV10": -4.934, "PBEsol": -5.962, "RPBE": -4.764}, {"member": "Ru", "r²SCAN+rVV10": -6.391, "PBEsol": -7.353, "RPBE": -5.928}, {"member": "W", "r²SCAN+rVV10": -6.581, "PBEsol": -7.378, "RPBE": -6.145}], "agreement": {"margin": 0.02, "all methods": {"on_each_member's_sign": {"agree": 5, "disagree": 0}, "on_each_pair's_order": {"agree": 10, "disagree": 0}}, "PBEsol against r²SCAN+rVV10": {"on_each_member's_sign": {"agree": 5, "disagree": 0}, "on_each_pair's_order": {"agree": 10, "disagree": 0}, "mean_difference": -0.748, "mean_absolute_difference_as_percent_of_the_mean_size": 14.6, "mean_absolute_difference_in_changes_between_members_as_percent_of_their_mean_size": 30.8}, "RPBE against r²SCAN+rVV10": {"on_each_member's_sign": {"agree": 5, "disagree": 0}, "on_each_pair's_order": {"agree": 10, "disagree": 0}, "mean_difference": 0.438, "mean_absolute_difference_as_percent_of_the_mean_size": 8.4, "mean_absolute_difference_in_changes_between_members_as_percent_of_their_mean_size": 19.8}}}]}